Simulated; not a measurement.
{"formula": "AuAsO4", "space_group": "C2/c", "property": "point defect", "of": {"defect": "O vacancy", "site": ["O", "8f", 0.1808, 0.0861, 0.7826]}, "method": {"name": "r²SCAN supercell at one k-point, searched from several starting structures in PBEsol, corrected for its size, and set against HSE06's band edges", "program": "VASP 6.6.1, with our DFT code for the band edges and the permittivity, and pydefect 0.10.1 for the correction", "known_error": "Seven anion vacancies' levels were 0.6 eV from measured ones on average; formation energies were 0.5 eV off for Schottky and Frenkel pairs, nearly all in halides, and a like calculation of neutral oxygen vacancies was 0.8 eV off."}, "notes": ["The remaining notes are on the crystal's structure and ground state.", "In our tests on compounds of Rh, Ir, Pd, Pt or Au with oxygen or a halogen, the gap in r²SCAN was typically 30 to 50% narrower than HSE06's, which may itself be too wide."], "caution": "Some of these results are doubtful; see the notes after them.", "structure": {"cell": {"a": 8.031, "b": 5.879, "c": 7.849, "beta": 96.33}, "sites": [["Au", "4c", 0.25, 0.25, 0], ["As", "4e", 0, 0.0658, 0.25], ["O", "8f", 0.0212, 0.2291, 0.0743], ["O", "8f", 0.1808, 0.0861, 0.7826]], "relaxed_in": "r²SCAN", "starting_structure": "a calculated one from the Materials Project"}, "values": {"host_band_gap_eV": 3.72, "stable_charges": [0, -1], "further_charges_may_be_stable": true, "transition_levels": [{"charges": "0/-1", "above_valence_band_eV": 3.12, "below_conduction_band_eV": 0.6}], "formation_energy_with_fermi_level_at_valence_band_top_eV": {"+1": 1.51, "0": 1.27, "-1": 4.39}, "formation_energy_with_fermi_level_in_mid_gap_eV": 1.27, "growth_for_these_energies": {"chemical_potentials_from_elements_at_0_K_eV": {"O": -0.42}, "in_equilibrium_with": ["elemental Au", "solid As₂O₅ from the Materials Project"]}, "unpaired_electrons": {"0": 0, "-1": 1}, "capture_of_a_carrier": {"charge_before": -1, "captures": "hole", "zero_phonon_line_eV": 3.12, "relaxation_energy_eV": 0.58, "mean_phonon_energy_meV": 61, "huang_rhys_factor": 9.6, "classical_barrier_to_nonradiative_capture_eV": 2.76, "emission_peak_if_radiative_eV": 2.53, "emission_width_at_300_K_eV": 0.49}}, "ground_state": {"method": "r²SCAN", "program": "our DFT code", "energy_above_hull_meV_per_atom": 0, "magnetic_order": "none"}, "notes_on_the_results": {"notes": ["Charges from +2 to −2 were calculated, in a supercell of 48 atoms whose images lie 9.8 Å apart. There, at one mean-value k-point, away from Γ, VASP relaxed 13 defect structures with PBEsol, and then, with r²SCAN, the best at each charge that the defect held. A relaxation stops, often at its first step in the second functional, once it is predicted to gain under 4 meV more in the first or 8 meV in the second, and that gain is counted. One that runs out of steps may have up to 50 meV left. The size correction (after Kumagai and Oba) uses a static permittivity of 5.1 to 6.9 by axis. Of two sites it is on the one that is lowest at a charge of +2, by 0.44 eV in PBEsol. Its other charges were started only there, and on another site its levels may differ.", "Aligned by the mean electrostatic potential, HSE06's valence-band top lies 0.89 eV below r²SCAN's, and its conduction-band bottom 0.52 eV above r²SCAN's, whose gap is 2.31 eV with the supercell's settings. These values leave out spin–orbit coupling, which widens the ground state's gap by 0.02 eV. Unless it is said below, a deep level stays put while those edges move, so its depth changes by that edge's shift.", "No positive state was found to be stable in the gap (though the crossing (+1/0) lies only 0.25 eV inside the valence band).", "At a charge of 0, its nearest As (at first 1.70 Å away) moves about 0.35 Å inwards, and its nearest Au (at first 1.98 Å away) moves about 0.25 Å inwards. At a charge of −1, with one unpaired electron and 44% of the atoms' spin on one Au, its nearest As (at first 1.70 Å away) moves about 0.3 Å inwards, and its nearest Au (at first 1.98 Å away) moves about 0.25 Å inwards.", "By these energies the crystal can't form from O₂ at 1000 K and 1 bar (−1.10 eV for O), so the growth that needs the least of that gas is taken, whether or not it is the best.", "At a charge of −1 the defect can capture a hole from the valence-band top, which frees 3.12 eV. The atoms then move, by 3.2 amu^½ Å in mass-weighted distance, and give 0.58 eV to phonons, so the emission peaks at 2.53 eV. Of that relaxation, 0.18 eV is the correction for the cell's size, mostly for the ions' polarisation beyond it. The motion and its forces are only those within the cell. By the forces that set off that motion, the phonons' mean energy is 61 meV, and so the Huang–Rhys factor is 9.6. That makes the band 0.44 eV wide at half its height in the cold, and 0.49 eV at 300 K. The two states' parabolas cross 2.8 eV up, which is the classical barrier to capture without light. Any error in HSE06's gap passes into these energies. Stiff modes rule the phonons' mean energy, so the Huang–Rhys factor is a lower bound. In our tests in GaN, this method's emission peaks were 0.15 to 0.9 eV too low.", "At a charge of +2, the As that has lost its O may regain a fourth bond by sharing an anion from nearby. Two thirds of such vacancies relaxed to that form in our runs, but no starting structure had it, and this one may have missed it. Of eight that missed it and were repeated in a larger supercell, two reached it there, in zircon-type YVO₄ and ScVO₄, and their energies fell by 1.7 and 1.0 eV. So here the energy at +2 may be too high, and a level too low or missing. The charge +1 would be stable if its energy weren't taken to move with the valence-band top from r²SCAN to HSE06. In our runs HSE06 gave about two thirds of such defects a positive charge, so any level near that band may be wrong, and +1 may be stable.", "With the Fermi level at the valence-band top, the formation energy is 9.24 eV at a charge of −2. By these runs that charge is never stable, and in a larger cell the defect may not keep it.", "At a charge of +1, where it isn't stable, the last carriers may be the band's own, which only so small a cell holds near the defect. By this method, the last electron at a charge of −1 is bound hardly more deeply, if at all, than one that traps itself in the perfect crystal, which gains 0.61 eV with its self-interaction avoided. So it may belong or pass to the host, and that charge may not be stable. HSE06 often makes so wide a gap too narrow, by a few tenths of an eV or, in the widest, by over 2 eV, so levels may lie further from one edge or both than is given, and one just inside the true gap may be missed. The edges' error also passes into the formation energies of charged states, and of those with a shallow or localised carrier."]}, "run_times": {"this_property": ["Our DFT code, r²SCAN single point (12 atoms, 48 k-points): 9 s on 4 vCPUs (AMD EPYC).", "Our DFT code, HSE06 single point with band energies (12 atoms, 48 k-points, bands at 3 k-points): 54 s on 16 vCPUs (AMD EPYC).", "Our DFT code, r²SCAN single point with band energies (12 atoms, 108 k-points, bands at 4 k-points): 12 s on 4 vCPUs (AMD EPYC).", "Our DFT code, r²SCAN DFPT Γ-point phonons, permittivity and Born charges with their ground state (12 atoms, 96 k-points, further k-points of its own for the field's response): 31 s on 16 vCPUs (AMD EPYC).", "pydefect, finite-size charge corrections, 14 runs: 2 to 3 s each on 4 vCPUs, summing to 31 s.", "Its runs, timed or not, include those on the perfect crystal, and any on an element, but not those behind its hull of competing phases."]}}